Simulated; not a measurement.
{"formula": "Ba2GeS3F2", "space_group": "Pnma", "property": "electronic permittivity and Born charges", "method": {"name": "HSE06 perturbation theory, with the ions held, on the structure from r²SCAN", "program": "dft", "known_error": "In our tests of HSE06 on 19 crystals without moments, the electronic permittivity was typically 2% from the measured one, and at worst 35% too low."}, "notes": ["The indices and the reflectance, at normal incidence, hold well below the gap and above the vibrations, and the polarisability is by Clausius and Mossotti's relation. A single permittivity is a mean over directions, and the single index and the reflectance follow from the mean electronic permittivity. The principal indices are listed lowest first, and the birefringence is their spread.", "Tensors have x along a and y in the plane of a and b, and a Born tensor is that of the atom at its site's listed position, with a row for each direction of the field. An element's sites are numbered in the structure's order.", "The structure's stability wasn't tested in HSE06.", "The remaining notes are on the crystal's structure and ground state.", "The gap in r²SCAN is typically 20 to 30% too narrow, by our tests."], "structure": {"cell": {"a": 6.12, "b": 18.855, "c": 6.389}, "sites": [["Ba", "8d", 0.2467, 0.0786, 0.0035], ["Ge", "4c", 0.3378, 0.25, 0.4035], ["S", "4c", 0.2163, 0.25, 0.0664], ["S", "8d", 0.2451, 0.1458, 0.5197], ["F", "8d", 0.0011, 0.0014, 0.7472]], "relaxed_in": "r²SCAN", "starting_structure": "a guess, made by putting other elements into another crystal's structure, and relaxing or resizing it with learned potentials"}, "values": {"electronic_permittivity": 3.84, "refractive_index": 1.96, "principal_refractive_indices": [1.913, 1.932, 2.035], "birefringence": 0.123, "reflectance_below_the_gap": 0.105, "electronic_polarisability_Å3_per_formula_unit": 21.4, "electronic_permittivity_tensor": [[4.14, 0, 0], [0, 3.73, 0], [0, 0, 3.66]], "born_charges_e": [{"site": "Ba", "mean": 2.83, "tensor": [[2.65, -0.13, -0.03], [-0.01, 3.19, -0.04], [0.01, 0.18, 2.65]]}, {"site": "Ge", "mean": 2.57, "tensor": [[3.16, 0, 0.85], [0, 2.41, 0], [-0.36, 0, 2.14]]}, {"site": "S1", "mean": -1.57, "tensor": [[-2.2, 0, -0.59], [0, -1.12, 0], [-0.64, 0, -1.39]]}, {"site": "S2", "mean": -1.72, "tensor": [[-1.76, -0.21, -0.03], [-0.21, -1.78, 0.29], [0.17, 0.54, -1.6]]}, {"site": "F", "mean": -1.61, "tensor": [[-1.36, 0, 0], [0.01, -2.05, -0.01], [0.04, 0, -1.42]]}]}, "ground_state": {"method": "r²SCAN", "program": "dft", "energy_above_hull_meV_per_atom": 0, "magnetic_order": "none"}, "run_times": {"this_property": ["HSE06 single point (32 atoms, 9 k-points): 29 s on 16 vCPUs (Intel Xeon).", "HSE06 DFPT permittivity and Born charges with their ground state (32 atoms, 9 k-points, further k-points of its own for the field's response): 2.9 min on 32 vCPUs (Intel Xeon).", "Together these used 99 vCPU-minutes."]}}